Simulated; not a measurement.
{"formula": "BiPdIn2S6", "space_group": "P2_1/m", "property": "orbital make-up of the electronic states", "method": {"name": "r²SCAN+rVV10, with Löwdin's projections of the states", "program": "our DFT code", "known_error": "In our tests on 61 crystals, our DFT code and VASP agreed within 0.05 eV on a centre and 1 point on a share nine times in ten, but another choice of orbitals often changes a share by 10 to 60% of itself, and typically moves a centre by 0.1 eV, or by 0.3 for an early metal's d and 0.7 for a metal's p."}, "notes": ["Our DFT code projects the states on free atoms' orbitals, made orthogonal by Löwdin's method, and our own script averages over energy, so counts and shares are approximate.", "A shell's centre is the mean energy of the middle 80% of its filled states, over all its element's atoms, and its marks are the means around their 10% and 90% points. Its count includes its share of the bonds, so a formally empty shell has one too.", "Energies are from the Fermi level, and states are counted down to −12 eV, or −17 for Bi 6s, Bi 6p, In 5s, In 5p and S 3p. A shell may have gaps between its marks, so its centre is a mean and needn't be a level. Weight in a distant band can pull a mark far out, and the centre too.", "Densities of states are of both spins, and are converged to about 5%, except beside narrow peaks and in dips. Those at the Fermi level are averaged over about 0.1 eV, so beside a steep edge they take in its tail.", "The rest of the states lies in shells that aren't named, such as most elements' outer s, or in no orbital, as between the atoms. Most metals' empty p shells aren't projected on, so their neighbours' counts and shares take in part of that weight.", "These states are calculated without spin–orbit coupling, which would split Bi 6p and In 5p."], "structure": {"cell": {"a": 11.337, "b": 3.844, "c": 12.471, "beta": 114.61}, "sites": [["Bi", "2e", 0.1018, 0.25, 0.3951], ["Pd", "2e", 0.5684, 0.25, 0.8912], ["In", "2e", 0.2208, 0.25, 0.7668], ["In", "2e", 0.4675, 0.25, 0.366], ["S", "2e", 0.3341, 0.25, 0.1349], ["S", "2e", 0.4177, 0.25, 0.6978], ["S", "2e", 0.6529, 0.25, 0.579], ["S", "2e", 0.6596, 0.25, 0.0962], ["S", "2e", 0.8713, 0.25, 0.4003], ["S", "2e", 0.9938, 0.25, 0.7676]], "relaxed_in": "r²SCAN+rVV10", "starting_structure": "a calculated one from the Open Quantum Materials Database"}, "values": {"filled_shells": {"Bi 6s": {"electrons_per_atom": 1.9, "centre_eV": -10.31, "lower_mark_eV": -14.0, "upper_mark_eV": -4.1}, "Bi 6p": {"electrons_per_atom": 2.2, "centre_eV": null, "lower_mark_eV": null, "upper_mark_eV": -2.0}, "Pd 4d": {"electrons_per_atom": 8.7, "centre_eV": -3.51, "lower_mark_eV": -5.3, "upper_mark_eV": -1.2}, "In 5s": {"electrons_per_atom": 0.9, "centre_eV": -6.26, "lower_mark_eV": -13.2, "upper_mark_eV": -3.0}, "In 5p": {"electrons_per_atom": 1.6, "centre_eV": null, "lower_mark_eV": null, "upper_mark_eV": -1.7}, "S 3p": {"electrons_per_atom": 4.6, "centre_eV": -2.67, "lower_mark_eV": -5.4, "upper_mark_eV": -0.8}}, "states_at_the_fermi_level_per_eV_per_atom": 0.09, "mean_states_per_eV_per_atom_in_ranges_from_the_fermi_level": {"−1.5 to 0 eV": 0.64, "−0.3 to 0 eV": 0.11, "0 to 0.3 eV": 0.083, "0 to 1.5 eV": 0.2}, "shares_at_the_fermi_level_percent": {"S 3p": 60, "Pd 4d": 33, "In 5p": 1, "the rest": 5}, "states_at_the_fermi_level_per_eV_per_atom_of_its_element": {"Bi 6s": 0.0, "Bi 6p": 0.003, "Pd 4d": 0.29, "In 5s": 0.002, "In 5p": 0.004, "S 3p": 0.09}}, "ground_state": {"method": "r²SCAN+rVV10", "program": "our DFT code", "energy_above_hull_meV_per_atom": 122, "magnetic_order": "none"}, "notes_on_the_results": {"notes": ["Part of Bi 6p lies far down, among the s bands, which pull its lower mark down to −11.8 eV, and can pull its centre too, which comes out at −4.28 eV, so neither is given as a value.", "Part of In 5p lies far down, among the s bands, which pull its lower mark down to −13.4 eV, and can pull its centre too, which comes out at −6.62 eV, so neither is given as a value.", "Within 1.5 eV of the Fermi level the density of states, per eV and atom and averaged over about 0.1 eV, is highest (0.97) at the lower end of that range. Within 1.5 eV of the Fermi level it is lowest (0.078) at +0.50 eV."]}, "run_times": {"this_property": ["Our DFT code, r²SCAN+rVV10 single point with density of states (20 atoms, 108 k-points, 714-point k-mesh for the density of states): 82 s on 16 vCPUs (AMD EPYC)."]}}